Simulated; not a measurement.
{"formula": "Li2CN2", "space_group": "I4/mmm", "property": "point defect", "of": {"defect": "S on N's site"}, "method": {"name": "HSE06 supercell at one k-point, with the atoms held where r²SCAN left them after a search in PBEsol, and corrected for its size", "program": "VASP 6.6.1, with our DFT code for the band gap and the permittivities, and pydefect 0.10.1 for the correction"}, "notes": ["Charges from +1 to −1 were calculated, in a supercell of 80 atoms whose images lie 10.3 Å apart. There, at one mean-value k-point, away from Γ, VASP relaxed eleven defect structures with PBEsol, and then, with r²SCAN, the best at each charge that the defect held. A relaxation stops, often at its first step in the second functional, once it is predicted to gain under 4 meV more in the first or 8 meV in the second, and that gain is counted. One that runs out of steps may have up to 50 meV left. The size correction (after Kumagai and Oba) uses a static permittivity of 4.0 to 7.0 by axis.", "Only the nearest neighbours are listed, so longer bonds may be left out.", "The remaining notes are on the crystal's structure and ground state.", "The gap in r²SCAN is typically 20 to 30% too narrow, by our tests."], "caution": "Some of these results are doubtful; see the notes after them.", "structure": {"cell": {"a": 3.656, "c": 8.705}, "sites": [["Li", "4d", 0, 0.5, 0.25], ["C", "2a", 0, 0, 0], ["N", "4e", 0, 0, 0.141]], "relaxed_in": "r²SCAN", "starting_structure": "a measured one from the Crystallography Open Database"}, "values": {"host_band_gap_eV": 4.89, "stable_charges": [1, 0, -1], "transition_levels": [{"charges": "+1/0", "above_valence_band_eV": 2.91, "below_conduction_band_eV": 1.98}, {"charges": "0/-1", "above_valence_band_eV": 3.31, "below_conduction_band_eV": 1.58}]}, "ground_state": {"method": "r²SCAN", "program": "our DFT code", "energy_above_hull_meV_per_atom": 0, "magnetic_order": "none"}, "notes_on_the_results": {"notes": ["VASP then ran HSE06 on three of the defect's structures and on the perfect cell, with the atoms held. Those are the states that were stable in r²SCAN or might become so, and the hybrid hasn't tested any other charge. The valence-band top is the perfect cell's highest level, moved by r²SCAN's step from its k-point to the true top, and the gap of 4.9 eV is HSE06's by our DFT code.", "As the Fermi level rises through the gap, the defect's charge goes from +1 to 0, then −1. (+1/0) lies 2.91 eV above the valence-band top and 1.98 eV below the conduction-band bottom. (0/−1) lies 3.31 eV above the valence-band top and 1.58 eV below the conduction-band bottom.", "Counting from the valence-band top, the study from r²SCAN's energies, in the same gap, has (+1/0) at 2.80 eV; (0/−1) at 3.10 eV.", "At a charge of +1, it has 1 C at 1.60 Å and 4 Li at 2.43 Å, where N had 1 C at 1.23 Å and 4 Li at 2.06 Å. At a charge of 0, with one unpaired electron and 91% of the atoms' spin on one C, one N and one S, it has 1 C at 1.76 Å and 4 Li at 2.33 Å, where N had 1 C at 1.23 Å and 4 Li at 2.06 Å, and one C atom has moved 0.8 Å away from the defect's site. At a charge of −1, it has 5 Li at 2.19 to 2.59 Å and 1 C at 2.61 Å, where N had 1 C at 1.23 Å and 4 Li at 2.06 Å, and lies 0.8 Å off the site, and one C atom has moved 1.4 Å away from the defect's site.", "At a charge of +1, HSE06 leaves a force of 1.1 eV/Å, net of any in the perfect cell, on an atom, so that state might gain up to some tenths of an eV by relaxing.", "HSE06 often makes so wide a gap too narrow, by a few tenths of an eV or, in the widest, by over 2 eV, so levels may lie further from one edge or both than is given, and one just inside the true gap may be missed.", "The remaining notes are on the crystal's structure and ground state.", "Learned potentials relaxed some other structures of this formula and put them higher, and DFT didn't calculate them, so one may still be lower."], "on_the_method": {"known_error": "Twenty donors' levels were 0.13 eV from measured ones on average, but the eight deeper than 0.1 eV were 0.3 off and the worst 1.2."}}, "run_times": {"this_property": ["Our DFT code, r²SCAN single point (5 atoms, 147 k-points): 4 s on 4 vCPUs (AMD EPYC).", "Our DFT code, HSE06 single point with band energies (5 atoms, 75 k-points, bands at 1 k-point): 4 s on 16 vCPUs (AMD EPYC).", "Our DFT code, r²SCAN single point with band energies (5 atoms, 432 k-points, bands at 4 k-points): 5 s on 4 vCPUs (AMD EPYC).", "Our DFT code, r²SCAN DFPT Γ-point phonons, permittivity and Born charges with their ground state (5 atoms, 147 k-points, further k-points of its own for the field's response): 12 s on 4 vCPUs (AMD EPYC).", "pydefect, finite-size charge corrections, 13 runs: 2 to 4 s each on 4 vCPUs (AMD EPYC), summing to 35 s.", "Its runs, timed or not, include those on the perfect crystal, and the semilocal search for the defect's structures."]}}